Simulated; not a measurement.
{"formula": "Sc4IrCu2Ga", "space_group": "R-3m", "property": "relaxed structure and formation energy", "method": {"name": "r²SCAN", "program": "dft", "known_error": "On alloys and other crystals with few anions or none in our tests, it missed measured formation enthalpies by 0.05 eV per atom and volumes by 1.5% on average. Its competing phases and elements may have used one too. Put on one zero, their energies agreed within 0.13 meV per atom in nine of ten, but about one magnetic run in fifty ended in another state."}, "notes": ["A learned potential took the relaxation's first steps, and DFT finished it. No distortion of lower symmetry was looked for, except any that an order of spins or orbitals brings, so the crystal may be unstable against one.", "The values with spin–orbit coupling rest on a further run, with no atom moved. All the others leave it out.", "The hull is built from a list of measured and predicted phases of these elements, in the same method. Most of those were relaxed by a learned potential and then loosely by DFT, which in a few left the potential's cell as it was.", "In our tests the cohesive energies of 22 transition metals missed by 0.4 eV per atom on average, and a compound carries its elements' errors in proportion.", "The states at the Fermi level are averaged over about 0.1 eV.", "A label such as Sc1 counts that element's sites, in the structure's order.", "The formation energy is relative to hcp Sc (ferromagnetic in r²SCAN, unlike the real metal; the moments lower that metal by about 40 meV per Sc atom), fcc Ir, fcc Cu and α-Ga.", "Our list of phases has no other structure of this formula, so none was compared."], "structure": {"cell": {"a": 4.603, "c": 22.639}, "sites": [["Sc", "6c", 0, 0, 0.121], ["Sc", "6c", 0, 0, 0.3717], ["Ir", "3a", 0, 0, 0], ["Cu", "6c", 0, 0, 0.2468], ["Ga", "3b", 0, 0, 0.5]], "relaxed_in": "r²SCAN", "before_relaxation": {"source": "a calculated one from the Alexandria database", "space_group": "R-3m", "cell": {"a": 4.635, "c": 22.745}, "sites": [["Sc", "6c", 0, 0, 0.1208], ["Sc", "6c", 0, 0, 0.3717], ["Ir", "3a", 0, 0, 0], ["Cu", "6c", 0, 0, 0.2461], ["Ga", "3b", 0, 0, 0.5]]}}, "values": {"formation_energy_eV_per_atom": -0.63, "energy_above_hull_meV_per_atom": 0, "cohesive_energy_eV_per_atom": 4.86, "band_gap_eV": 0.0, "states_at_fermi_level_per_eV_per_atom": 0.55, "unenhanced_sommerfeld_coefficient_mJ_per_K2_per_mol_of_atoms": 1.31, "density_g_per_cm3": 6.82, "volume_Å3_per_atom": 17.31, "magnetic_order": "none", "formation_energy_with_spin_orbit_eV_per_atom": -0.628, "band_gap_with_spin_orbit_eV": 0.0, "states_at_fermi_level_with_spin_orbit_per_eV_per_atom": 0.52, "dimensions_of_bonding": 3, "is_polar": false, "nearest_neighbours_Å": {"Sc–Ir": 2.74, "Sc–Cu": 2.77, "Sc–Ga": 2.85}, "neighbours": {"Sc1": "1 Ir at 2.74 Å, 4 Cu (3 at 2.77 and 1 at 2.85 Å), 3 Ga at 2.85 Å and 6 Sc (3 at 3.25 and 3 at 3.37 Å)", "Sc2": "3 Ir at 2.80 Å, 4 Cu (1 at 2.83 and 3 at 2.87 Å), 1 Ga at 2.90 Å and 6 Sc (3 at 3.18 and 3 at 3.25 Å)", "Ir": "8 Sc (2 at 2.74 and 6 at 2.80 Å) [cube]", "Cu": "8 Sc at 2.77 to 2.87 Å and 3 Ga at 3.22 Å", "Ga": "8 Sc (6 at 2.85 and 2 at 2.90 Å) and 6 Cu at 3.22 Å"}, "shortest_distances_of_other_pairs_Å": {"Ir–Cu": 3.3}, "lowest_mixture_of_other_formulas": [{"formula": "Sc3IrCu2", "space_group": "P-3m1", "share_of_atoms": 0.5, "formation_energy_eV_per_atom": -0.589, "structure_is_from": "Alexandria"}, {"formula": "Sc3Ga2", "space_group": "I4/mcm", "share_of_atoms": 0.208, "formation_energy_eV_per_atom": -0.643, "structure_is_from": "the Materials Project"}, {"formula": "Sc2IrCu", "space_group": "Fm-3m", "share_of_atoms": 0.167, "formation_energy_eV_per_atom": -0.741, "structure_is_from": "the Materials Project"}, {"formula": "ScCuGa", "space_group": "Imm2", "share_of_atoms": 0.125, "formation_energy_eV_per_atom": -0.561, "structure_is_from": "Alexandria"}], "energy_above_that_mixture_meV_per_atom": -8}, "notes_on_the_results": {"notes": ["The relaxed crystal is itself among the listed phases, one from Alexandria.", "No lower state came from starting with parallel spins."]}, "run_times": {"relaxation_and_ground_state": ["The learned potential PET-MAD, first guess at the structure, which DFT may not use (8 atoms): 9 s on 4 vCPUs (Intel Xeon).", "r²SCAN single point, 5 runs (8 atoms): from 7 s (256 k-points, light settings) to 20 s (864 k-points) on 4 vCPUs (AMD EPYC), summing to 61 s.", "r²SCAN relaxation (8 atoms, 256 k-points, 6 steps): 22 s on 4 vCPUs (AMD EPYC).", "r²SCAN single point with band energies (8 atoms, 392 k-points, bands at 154 k-points): 22 s on 4 vCPUs (AMD EPYC).", "r²SCAN single point with density of states (8 atoms, 196 k-points, 1,568-point k-mesh for the density of states): 14 s on 4 vCPUs (AMD EPYC).", "r²SCAN+SOC single point with density of states (8 atoms, 196 k-points, 1,568-point k-mesh for the density of states): 19 s on 16 vCPUs (AMD EPYC).", "Together these used 14 vCPU-minutes."]}}